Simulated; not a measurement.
{"formula": "Ca2Al", "space_group": "I4/mmm", "property": "Bader charges", "method": {"name": "r²SCAN, with Bader's analysis of the density", "program": "our DFT code", "known_error": "In our tests on over 100 crystals, our DFT code's and VASP's mean charges of an element differed by 0.01 e in the median, and by about 0.3 e at most, in perchlorates, where our DFT code's match a calculation with all the electrons."}, "notes": ["A Bader charge is not an oxidation state: in a salt it's usually smaller, and in an alloy it also counts how the atoms share the space.", "Our own script averages the atoms' charges, and gives any maximum of the density on a bond between two like atoms of a non-metal or metalloid to those atoms.", "Electrons between the atoms, as in an electride, count as an atom's unless the density has a maximum there."], "caution": "The crystal's structure or ground state is in some doubt; see the notes after the results.", "values": {"mean_charges_e": {"Ca": 1.16, "Al": -2.33}, "mean_basin_volumes_Å3": {"Ca": 19.3, "Al": 55.1}}, "structure": {"cell": {"a": 3.72, "c": 13.533}, "sites": [["Ca", "4e", 0, 0, 0.3632], ["Al", "2a", 0, 0, 0]], "relaxed_in": "r²SCAN", "starting_structure": "a calculated one from the Alexandria database"}, "ground_state": {"method": "r²SCAN", "program": "our DFT code", "energy_above_hull_meV_per_atom": 55, "magnetic_order": "none"}, "notes_on_the_results": {"notes": ["The remaining notes are on the crystal's structure and ground state.", "Another structure of this formula, one built by analogy with a form of Ca₂In, in space group Pnma, lies 19 meV per atom below the crystal."]}, "run_times": {"this_property": ["Our DFT code, r²SCAN single point with Bader charges (3 atoms, 2,352 k-points): 11 s on 4 vCPUs (AMD EPYC)."]}}